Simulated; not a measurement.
{"formula": "Y8Ge5S", "space_group": "I-4", "property": "electric field gradients and quadrupole couplings", "method": {"name": "r²SCAN", "program": "dft", "known_error": "In our tests on 74 crystals, none a known magnet or with a U, 83 quadrupole couplings lay typically 10% from the measured ones, but small ones can be far off, and in four salts with nearly degenerate d orbitals Fe's Mössbauer splittings were mostly 1.6 to 3 times too large."}, "notes": ["The gradients are for atoms at rest. Vzz is the tensor's principal value of largest size. A coupling is the size of eQVzz/h, for the isotope's tabulated quadrupole moment Q (Stone, IAEA, INDC(NDS)-0833, 2021). A site's number counts its element's sites in the structure's order.", "The gradients are those of the magnetic state, whose order, uneven filling of the orbitals or slight distortion can give a site a gradient or an asymmetry that the structure's symmetry forbids. Where it makes a site's atoms differ, the largest is given. An NQR line leaves out the hyperfine field of that order, which would split it."], "caution": "Some of these results are doubtful; see the notes after them.", "structure": {"cell": {"a": 8.738, "c": 8.864}, "sites": [["Y", "8g", 0.0704, 0.3132, 0.9349], ["Y", "8g", 0.0642, 0.1883, 0.3057], ["Ge", "2a", 0, 0, 0], ["Ge", "8g", 0.1252, 0.2499, 0.6214], ["S", "2c", 0, 0.5, 0.25]], "relaxed_in": "r²SCAN", "starting_structure": "a guess, made by putting other elements into a known structure and scaling its cell"}, "values": {"sites": {"Y1": {"Vzz_1e21_V_per_m2": 5.44, "asymmetry": 0.11}, "Y2": {"Vzz_1e21_V_per_m2": 4.01, "asymmetry": 0.36}, "Ge1": {"Vzz_1e21_V_per_m2": 6.4, "asymmetry": 0.0, "isotope": "73Ge", "quadrupole_coupling_size_MHz": 30.4, "highest_NQR_line_MHz": 5.06}, "Ge2": {"Vzz_1e21_V_per_m2": 5.74, "asymmetry": 0.11, "isotope": "73Ge", "quadrupole_coupling_size_MHz": 27.2, "highest_NQR_line_MHz": 4.53}, "S": {"Vzz_1e21_V_per_m2": 3.29, "asymmetry": 0.0, "Vzz_axis": "along c", "isotope": "33S", "quadrupole_coupling_size_MHz": 5.53, "highest_NQR_line_MHz": 2.76}}}, "ground_state": {"method": "r²SCAN", "program": "dft", "energy_above_hull_meV_per_atom": 71, "magnetic_order": "ferromagnetic"}, "notes_on_the_results": {"notes": ["By Löwdin's projections, S's p orbital along the axis of Vzz holds 1.55 electrons, and the two across it 1.58 each on average. These counts move charge from anions to cations, so they compare only between sites with like neighbours, and to about 0.03 electron. In our tests an imbalance of under 0.2 electron followed the gradient poorly.", "At Y1, Y2, Ge1 and Ge2, a coarser mesh of k-points may change the gradient by up to a quarter, or by 0.04 × 10²¹ V/m² where it is small.", "The remaining notes are on the crystal's structure and ground state.", "DFT often gives a metal weak moments that the real one lacks, so this one's may not be real."]}, "run_times": {"this_property": ["r²SCAN single point with electric field gradients, 2 runs (14 atoms, spin-polarised): 53 s (256 k-points) and 86 s (576 k-points) on 16 vCPUs (AMD EPYC).", "r²SCAN single point (14 atoms, 256 k-points, spin-polarised): 66 s on 16 vCPUs (AMD EPYC).", "Together these used 55 vCPU-minutes."]}}